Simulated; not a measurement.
{"formula": "ZnO", "space_group": "P4_2/mnm", "property": "electric field gradients and quadrupole couplings", "method": {"name": "r²SCAN", "program": "dft", "known_error": "In our tests on 74 crystals, 83 quadrupole couplings of various elements lay typically 10% from the measured ones, and within 25% four times in five, though small ones can be far off."}, "notes": ["The gradients are for atoms at rest. Vzz is the tensor's principal value of largest size. A coupling is the size of eQVzz/h, for the isotope's tabulated quadrupole moment Q (Stone, IAEA, INDC(NDS)-0833, 2021).", "The remaining notes are on the crystal's structure and ground state.", "The gap of an oxide of Zn, Cd, In or tetravalent Sn in r²SCAN is often half the real one."], "caution": "The crystal's structure or ground state is in some doubt; see the notes after the results.", "values": {"sites": {"Zn": {"Vzz_1e21_V_per_m2": 4.62, "asymmetry": 0.18, "Vzz_axis": "at right angles to c", "isotope": "67Zn", "quadrupole_coupling_size_MHz": 13.6, "highest_NQR_line_MHz": 4.06}, "O": {"Vzz_1e21_V_per_m2": -1.35, "asymmetry": 0.64, "isotope": "17O", "quadrupole_coupling_size_MHz": 0.839, "highest_NQR_line_MHz": 0.236}}}, "measured": ["Measured on ZnO (P63mc): quadrupole coupling 2.406 MHz (for Zn, for ⁶⁷Zn, at 296 K, by nuclear magnetic resonance, on a single crystal)."], "structure": {"cell": {"a": 5.513, "c": 3.249}, "sites": [["Zn", "4f", 0.1817, 0.1817, 0], ["O", "4g", 0.1826, 0.8174, 0]], "relaxed_in": "r²SCAN", "starting_structure": "a calculated one from the Open Quantum Materials Database"}, "ground_state": {"method": "r²SCAN", "program": "dft", "energy_above_hull_meV_per_atom": 33, "magnetic_order": "none"}, "notes_on_the_results": {"notes": ["The remaining notes are on the crystal's structure and ground state.", "The crystal lies 33 meV per atom above another structure of this formula, a measured one (COD 2300450) in space group P6_3mc."]}, "run_times": {"this_property": ["r²SCAN single point with electric field gradients (8 atoms, 384 k-points): 7 s on 4 vCPUs (AMD EPYC)."]}}